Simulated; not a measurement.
{"formula": "Li2SeO4·H2O", "space_group": "P2_1", "property": "refractive index and optical absorption", "method": {"name": "r²SCAN by independent particles, moved to HSE06's gap, without excitons, local fields, phonons or spin–orbit coupling", "program": "dft", "known_error": "In our tests on 54 crystals with direct gaps over 1.2 eV, it missed the refractive index measured below the gap by 3% on average, while Abbe numbers were about a quarter too high, and absorption near the edge was often only half the measured."}, "notes": ["The onsets share the error of HSE06's gap. In our tests on 19 crystals other than halides to which it gave over 6 eV, HSE06 missed the measured gap, mostly an edge of absorption, by 0.65 eV on average, and was usually too narrow.", "The remaining notes are on the crystal's structure and ground state.", "The gap in r²SCAN is typically 20 to 30% too narrow, by our tests."], "values": {"refractive_index_at_long_wavelengths": 1.56, "electronic_permittivity": 2.44, "refractive_index_at_589_nm": 1.57, "refractive_index_at_589_nm_by_polarisation": {"at 51° from a": 1.56, "at 34° from c": 1.58, "along b": 1.59}, "birefringence_at_long_wavelengths": 0.023, "birefringence_at_589_nm": 0.023, "abbe_number": 61, "onset_of_direct_absorption_at_1_per_μm_eV": 7.02, "onset_above_band_gap_eV": 0.58, "onset_of_direct_absorption_at_10_per_μm_eV": 7.4, "direct_absorption_at_589_nm_per_μm": 0, "efficiency_of_an_ideal_solar_cell_0.5_μm_thick_by_direct_absorption_percent": 0.0}, "structure": {"cell": {"a": 5.588, "b": 4.98, "c": 8.411, "beta": 107.28}, "sites": [["Li", "2a", 0.0607, 0, 0.3975], ["Li", "2a", 0.1843, 0.5114, 0.003], ["H", "2a", 0.4574, 0.8762, 0.3215], ["H", "2a", 0.5086, 0.115, 0.4509], ["Se", "2a", 0.2175, 0.012, 0.7924], ["O", "2a", 0.0542, 0.1336, 0.6107], ["O", "2a", 0.109, 0.1399, 0.9379], ["O", "2a", 0.1795, 0.6835, 0.7894], ["O", "2a", 0.4085, 0.9549, 0.4133], ["O", "2a", 0.4884, 0.5957, 0.1738]], "relaxed_in": "r²SCAN", "starting_structure": "a measured one from the Crystallography Open Database"}, "ground_state": {"method": "r²SCAN", "program": "dft", "energy_above_hull_meV_per_atom": 2, "magnetic_order": "none"}, "notes_on_the_results": {"notes": ["Every transition is moved up by 1.34 eV, which makes the least direct gap 6.44 eV, as in HSE06. That is also its band gap.", "The transition across r²SCAN's least direct gap, at Γ, is weak: its Kane energy 2|p|²/m is 0.06 eV, as a mean over polarisations. The first transition at that point whose mean Kane energy is 1 eV or more lies 0.72 eV higher.", "Direct absorption that is under 1 per μm, but can still matter in a thick piece, begins at the least direct gap of 6.44 eV.", "Some polarisation reaches 1 per μm at 6.88 eV, and at 7.17 eV all of them do, a spread of 0.29 eV. The first polarisation lies along b and the last nearly perpendicular to the bc plane, 90° apart.", "Up to 13 eV, the mean ε₂, smoothed, has peaks of 2.4 at 8.7 eV, 3.5 at 10.3 eV and 4.3 at 12.2 eV."]}, "run_times": {"this_property": ["HSE06 single point with band energies (20 atoms, 24 k-points, bands at 5 k-points): 21 s on 16 vCPUs (AMD EPYC).", "r²SCAN single point with independent-particle optics, 2 runs (20 atoms, 80 k-points): 26 s (1 k-point for the optics, 35 empty bands) and 5.6 min (53 empty bands) on 4 vCPUs (AMD EPYC).", "Together these used 30 vCPU-minutes."]}}